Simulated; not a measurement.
{"material": "amorphous Sb₁₆Si₁₆Se₆₈", "family": "infrared chalcogenide glasses", "design": {"base": "Se", "second": "Sb", "second_percent": 16, "third": "Si", "third_percent": 16, "fourth": null, "fourth_percent": 0}, "nominal_atomic_percent": {"Sb": 16.0, "Se": 68.0, "Si": 16.0}, "method": "One cell of this glass, which learned potentials quenched from the melt and DFT then relaxed. One cell's values scatter about the glass's. The melts were cooled under a load, which was chosen to bring six trial glasses near their measured densities. So fast a quench leaves more disorder than a real glass has, and the composition may really crystallise or unmix. The cells were relaxed in r²SCAN+rVV10 at one k-point, without spin, first by VASP and then more tightly by our DFT code, which moved this cell's atoms by up to 0.22 Å. The density, the neighbours, the spectrum and HSE06's levels are our DFT code's, of the cells as it left them. The moduli, the formation energy and any dielectric constant are VASP's, of the cells as VASP had left them. A cell counts as relaxed if no force is over 0.15 eV/Å. A learned potential proposes how the ions follow a strain or a field, and directions in which it slides are pinned. That can leave one cell's modulus a fifth too high. The moduli are Voigt's averages, an upper bound. Neighbours are counted within 0.4 Å of the sum of their covalent radii but not across four-membered rings, and their means are over the atoms. The mean bond length averages each kind of bond's median. The formation energy is from the elements' crystals and molecules, whose runs had their own cutoff and k-meshes, with no correction. The electrons' responses are plain r²SCAN's. The spectrum is our DFT code's, of independent electrons on a 2×2×2 mesh, with the empty bands raised by HSE06's shift. Tauc's line is fitted where α is 100,000 to 400,000 per cm. The index is at 1550 nm, from that spectrum alone. The index leaves out the defects' absorption, below the Tauc gap or under 0.25 eV in r²SCAN. From that cut up to the foot of the range of Tauc's fit, or to 0.2 eV above the cut if that is higher, ε₂ is capped by a curve of Tauc's form, (1 − cut/E)², which is scaled to meet the spectrum there, so that ε₂ falls to zero with no step. That shape is a choice. The cut, and the share of ε₂ that the cap keeps, are the whole glass's. A nearly gapless cell's index can be a fifth from the others'. In plain r²SCAN this cell's gap is 0.59 eV at Γ, but 0.52 eV on the spectrum's mesh, so a gap at Γ overstates its band gap.", "check_against_measurements": {"summary": "Against measurements on chalcogenide films and glasses, this method's mean error, and its root-mean-square error in a change, were: density 3% low and 4% (32 cases, and 1 with no value); Young's modulus 14% low and 20% (32 cases); index 7% high and 11% (18 cases); dielectric constant κ 4% high and 24% (8 cases, and 2 with no value); Tauc gap 22% low and 29% (27 cases). Over amorphous materials of all sorts, they were 1% high and 2% for 50 bond lengths, and 1% high and 13% for 53 coordination numbers. Between like materials the Tauc gap did no better than predicting no change. There were too few cases to judge dielectric constant κ. No formation energy or thermal conductivity was compared. The check didn't have the cap on the spectrum, or our DFT code's relaxation, spectra and levels, so the errors with those are untested.", "properties": {"density": {"bar": "met", "least_change_taken_as_resolved": "10%"}, "Young's modulus": {"bar": "missed, with an error in a change of 20%, against a bar of 13% and 44% for predicting no change", "least_change_taken_as_resolved": "22%"}, "refractive index": {"bar": "missed, with an error in a change of 11%, against a bar of 3.5% and 22% for predicting no change", "least_change_taken_as_resolved": "13%"}, "mean bond length": {"bar": "missed, with an error in a change of 2.7% among films, against a bar of 2% and 22% for predicting no change", "least_change_taken_as_resolved": "4%"}, "mean coordination number": {"bar": "missed, with an error in a change of 13% (15% among films), against a bar of 10% and 69% for predicting no change", "least_change_taken_as_resolved": "17%"}}, "failed": {"Tauc gap, between like materials": "an error in a change of 29%, against a bar of 9% and 24% for predicting no change"}}, "atoms_in_the_cell": {"Sb": 16, "Se": 68, "Si": 16}, "density_g_per_cm3": 4.255, "youngs_modulus_gpa": null, "mean_coordination": 2.62, "mean_bond_length_angstrom": 2.441, "formation_energy_ev_per_atom": -0.255, "refractive_index": 2.549, "tauc_gap_ev": 1.741, "bulk_modulus_gpa": null, "shear_modulus_gpa": null, "electronic_dielectric_constant": 7.681, "hse06_gap_between_levels_at_gamma_ev": 0.958, "failures": [], "structure_from_the_learned_potential": {"cubic_cell_side_angstrom": 14.392, "positions_angstrom": {"Sb": [[6.901, 11.16, 1.563], [3.431, 3.486, 6.853], [9.703, 9.475, 4.021], [8.851, 8.825, 12.699], [7.377, 13.642, 11.804], [13.668, 6.53, 10.034], [3.492, 8.507, 8.587], [0.356, 3.812, 2.057], [13.439, 11.303, 9.658], [0.387, 9.294, 6.101], [0.711, 0.57, 6.877], [10.68, 11.222, 7.217], [8.931, 13.5, 4.932], [1.801, 9.392, 11.586], [13.378, 8.978, 14.067], [10.913, 3.418, 8.871]], "Se": [[6.842, 13.743, 2.008], [8.606, 12.753, 7.4], [12.729, 0.614, 1.437], [7.964, 7.773, 9.786], [6.411, 8.567, 0.332], [14.179, 8.735, 8.721], [4.418, 9.021, 11.791], [10.826, 7.32, 11.717], [0.084, 1.011, 12.505], [9.461, 9.031, 6.585], [1.877, 2.107, 9.095], [3.116, 12.496, 11.41], [14.313, 13.592, 4.564], [9.076, 4.16, 10.582], [7.015, 6.323, 14.001], [5.716, 13.332, 5.423], [4.514, 6.123, 8.967], [10.226, 4.658, 0.626], [4.208, 10.637, 2.037], [9.351, 11.549, 12.86], [1.446, 4.221, 14.107], [5.5, 0.664, 10.666], [13.823, 7.212, 1.526], [2.97, 1.207, 5.701], [12.857, 13.965, 9.345], [11.027, 5.982, 8.182], [9.466, 12.011, 0.732], [13.113, 3.448, 10.39], [1.813, 1.821, 2.699], [10.919, 10.575, 9.708], [5.321, 3.662, 4.911], [1.153, 10.092, 3.689], [2.747, 8.338, 6.083], [1.208, 13.053, 1.062], [5.545, 12.384, 13.519], [12.75, 12.446, 12.94], [7.259, 10.24, 3.993], [4.659, 3.906, 1.742], [12.803, 8.133, 4.889], [14.164, 11.626, 7.078], [3.166, 13.497, 7.794], [5.769, 9.138, 7.472], [11.048, 0.645, 5.136], [8.343, 6.327, 3.115], [6.673, 11.499, 10.155], [7.666, 5.897, 6.72], [9.46, 0.223, 10.236], [0.786, 5.59, 8.167], [4.694, 3.951, 12.336], [8.462, 2.341, 6.795], [4.928, 7.141, 3.6], [10.75, 1.102, 11.979], [5.011, 14.248, 3.343], [2.342, 11.79, 9.314], [8.377, 2.5, 3.056], [13.605, 2.776, 6.616], [9.972, 8.47, 0.638], [12.609, 10.52, 1.681], [3.055, 7.189, 0.641], [10.742, 11.877, 4.007], [11.083, 4.253, 4.481], [1.093, 6.925, 11.961], [3.792, 1.077, 14.074], [5.491, 3.045, 8.425], [1.743, 5.347, 3.698], [3.936, 12.01, 6.108], [7.511, 1.468, 13.49], [1.335, 10.101, 14.014]], "Si": [[5.025, 11.219, 11.638], [13.725, 8.988, 2.945], [0.148, 3.442, 8.582], [12.704, 14.314, 11.562], [6.686, 3.812, 6.66], [6.423, 7.08, 8.204], [9.667, 6.275, 10.018], [3.543, 3.332, 14.22], [4.561, 8.446, 1.771], [3.539, 5.789, 2.379], [5.457, 1.794, 12.625], [0.282, 0.138, 2.575], [9.557, 4.427, 2.794], [13.955, 13.947, 14.193], [8.89, 6.489, 0.911], [9.732, 2.447, 4.892]]}}, "structure_relaxed_by_dft": {"cubic_cell_side_angstrom": 14.473, "positions_angstrom": {"Sb": [[6.576, 11.438, 1.673], [3.487, 3.311, 7.036], [9.528, 9.584, 3.965], [8.939, 8.247, 12.584], [7.305, 13.819, 11.994], [13.763, 6.421, 9.971], [3.487, 8.439, 8.594], [0.422, 4.011, 2.334], [13.361, 11.089, 9.809], [0.17, 9.273, 6.149], [0.476, 0.325, 7.012], [10.751, 10.937, 7.221], [9.235, 13.4, 4.8], [1.797, 9.511, 11.47], [13.463, 9.036, 14.012], [10.994, 3.124, 8.869]], "Se": [[6.506, 14.081, 1.916], [8.931, 12.766, 7.305], [12.825, 0.871, 1.774], [8.132, 7.616, 9.609], [6.695, 9.013, 0.723], [13.37, 8.51, 8.424], [4.42, 9.186, 11.866], [11.001, 7.032, 11.472], [14.275, 1.132, 12.786], [9.255, 8.937, 6.474], [2.053, 2.107, 9.304], [2.995, 12.646, 11.282], [14.451, 13.558, 4.722], [9.087, 3.951, 10.436], [7.736, 6.064, 13.332], [6.085, 0.057, 5.455], [4.539, 6.074, 8.966], [10.708, 4.42, 0.633], [4.057, 10.885, 2.301], [8.854, 11.832, 13.05], [1.395, 4.306, 14.404], [5.349, 0.732, 10.925], [14.078, 7.337, 1.41], [2.937, 0.79, 6.044], [13.039, 13.806, 9.679], [11.093, 5.603, 7.996], [9.067, 12.172, 0.806], [13.264, 3.346, 10.365], [1.813, 1.971, 3.197], [10.802, 10.667, 9.826], [5.297, 3.425, 4.944], [1.009, 10.171, 3.804], [2.583, 8.37, 6.17], [1.127, 13.312, 1.225], [5.357, 12.525, 13.644], [12.516, 12.682, 13.41], [7.261, 10.862, 4.16], [4.712, 4.161, 1.802], [12.701, 8.182, 4.733], [14.153, 11.608, 7.303], [4.035, 13.87, 7.897], [5.772, 9.097, 7.53], [11.249, 0.632, 5.204], [8.269, 6.02, 2.619], [6.62, 11.769, 10.244], [7.578, 5.841, 6.529], [9.292, 0.138, 10.366], [0.894, 5.534, 8.141], [4.634, 4.036, 12.517], [8.558, 2.288, 6.756], [4.973, 7.415, 3.677], [10.705, 1.186, 11.913], [4.842, 0.015, 3.423], [2.558, 12.259, 9.031], [8.608, 2.263, 2.97], [13.962, 2.686, 6.62], [10.257, 8.21, 0.374], [12.656, 10.547, 1.53], [3.247, 7.46, 0.626], [11.073, 11.693, 4.168], [11.067, 4.285, 4.496], [1.025, 7.068, 11.906], [3.736, 1.234, 14.377], [5.61, 2.944, 8.467], [1.85, 5.635, 3.771], [5.444, 12.544, 6.495], [7.49, 1.523, 13.619], [1.231, 10.368, 13.822]], "Si": [[4.954, 11.39, 11.697], [13.741, 9.055, 2.863], [0.321, 3.378, 8.664], [12.617, 14.344, 11.825], [6.732, 3.705, 6.625], [6.454, 6.996, 8.136], [9.778, 6.02, 9.819], [3.524, 3.501, 14.454], [4.704, 8.754, 1.815], [3.631, 6.079, 2.406], [5.359, 1.885, 12.869], [0.306, 0.276, 2.823], [9.698, 4.25, 2.661], [13.851, 14.193, 0.056], [9.242, 6.191, 0.56], [9.873, 2.37, 4.866]]}}, "structure_as_vasp_had_left_it": {"cubic_cell_side_angstrom": 14.466, "positions_angstrom": {"Sb": [[6.62, 11.414, 1.72], [3.425, 3.31, 7.033], [9.556, 9.53, 4.015], [8.909, 8.266, 12.583], [7.366, 13.781, 12.023], [13.703, 6.445, 9.941], [3.446, 8.395, 8.604], [0.437, 4.016, 2.278], [13.415, 11.16, 9.774], [0.178, 9.274, 6.123], [0.414, 0.339, 6.928], [10.75, 10.943, 7.251], [9.158, 13.354, 4.834], [1.817, 9.509, 11.471], [13.441, 9.068, 13.985], [10.949, 3.131, 8.827]], "Se": [[6.616, 14.057, 1.971], [8.898, 12.748, 7.355], [12.852, 0.883, 1.673], [8.079, 7.588, 9.639], [6.687, 8.997, 0.745], [13.365, 8.557, 8.411], [4.441, 9.167, 11.873], [10.967, 7.013, 11.484], [14.352, 1.127, 12.7], [9.268, 8.913, 6.534], [1.982, 2.103, 9.268], [3.079, 12.657, 11.356], [14.411, 13.56, 4.633], [9.048, 3.929, 10.42], [7.726, 6.076, 13.365], [6.061, 14.425, 5.536], [4.501, 6.026, 8.972], [10.714, 4.467, 0.662], [4.083, 10.913, 2.346], [8.904, 11.792, 13.098], [1.456, 4.312, 14.357], [5.412, 0.702, 10.932], [14.023, 7.34, 1.382], [2.883, 0.821, 5.99], [13.004, 13.855, 9.601], [11.044, 5.63, 7.995], [9.131, 12.126, 0.861], [13.208, 3.361, 10.328], [1.837, 1.97, 3.143], [10.861, 10.684, 9.866], [5.244, 3.433, 4.944], [1.039, 10.133, 3.77], [2.591, 8.361, 6.161], [1.174, 13.313, 1.165], [5.416, 12.505, 13.683], [12.572, 12.676, 13.319], [7.267, 10.792, 4.204], [4.76, 4.211, 1.785], [12.677, 8.207, 4.706], [14.175, 11.636, 7.237], [3.863, 13.796, 7.868], [5.743, 9.066, 7.562], [11.191, 0.608, 5.151], [8.286, 6.079, 2.655], [6.69, 11.72, 10.288], [7.549, 5.801, 6.56], [9.339, 0.126, 10.385], [0.847, 5.545, 8.108], [4.699, 4.014, 12.494], [8.507, 2.252, 6.738], [4.965, 7.421, 3.7], [10.737, 1.204, 11.926], [4.934, 0.088, 3.424], [2.485, 12.182, 9.159], [8.559, 2.319, 2.955], [13.888, 2.716, 6.571], [10.246, 8.26, 0.374], [12.662, 10.586, 1.525], [3.226, 7.502, 0.653], [11.041, 11.685, 4.197], [11.052, 4.265, 4.522], [0.986, 7.08, 11.889], [3.807, 1.239, 14.392], [5.55, 2.88, 8.456], [1.847, 5.623, 3.755], [5.243, 12.447, 6.46], [7.552, 1.51, 13.632], [1.245, 10.365, 13.824]], "Si": [[5.013, 11.366, 11.735], [13.731, 9.064, 2.838], [0.263, 3.389, 8.619], [12.65, 14.371, 11.765], [6.679, 3.67, 6.628], [6.415, 6.96, 8.156], [9.737, 6.007, 9.834], [3.587, 3.508, 14.437], [4.696, 8.775, 1.847], [3.632, 6.097, 2.407], [5.428, 1.867, 12.868], [0.325, 0.282, 2.747], [9.689, 4.288, 2.683], [13.904, 14.188, 14.442], [9.245, 6.235, 0.585], [9.826, 2.36, 4.85]]}}, "notes_on_the_results": {"why_null": "Values of youngs_modulus_gpa, bulk_modulus_gpa and shear_modulus_gpa that aren't known to be sound are left out."}, "run_times": ["melt and quench on a learned NEP in LAMMPS, and an anneal on PET-MAD-S 1.6, 6 runs (100 atoms): 986 to 1,077 s each on 4 vCPUs (AMD EPYC).", "r²SCAN+rVV10 relaxation in our DFT code, 6 runs (100 atoms): 86 to 406 s each on 8 vCPUs (AMD EPYC, Intel Xeon).", "r²SCAN optical spectrum and HSE06 levels in our DFT code, 6 runs (100 atoms): 93 to 192 s each on 16 vCPUs (AMD EPYC, Intel Xeon)."]}